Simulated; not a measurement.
{"formula": "Sc11Pd4In9", "space_group": "Cmmm", "property": "electric field gradients and quadrupole couplings", "method": {"name": "r²SCAN", "program": "our DFT code", "known_error": "In our tests on 74 crystals, none a known magnet or with a U, 83 quadrupole couplings lay typically 10% from the measured ones, but small ones can be far off, and in four salts with nearly degenerate d orbitals Fe's Mössbauer splittings were mostly 1.6 to 3 times too large."}, "notes": ["The gradients are for atoms at rest. Vzz is the tensor's principal value of largest size. A coupling is the size of eQVzz/h, for the isotope's tabulated quadrupole moment Q (Stone, IAEA, INDC(NDS)-0833, 2021). A site's number counts its element's sites in the structure's order.", "Spin–orbit coupling is left out, which can move the gradients at and beside In. In our tests it moved some heavy elements' by next to nothing, and Bi's in Bi₂Se₃ by over half.", "The gradient at Pd is what is left of large parts that cancel. In our repeats of gradients over 0.3 × 10²¹ V/m² that passed our other checks, our DFT code's and VASP's sizes differed by over a quarter at 3 of 36 sites of Pd and 12 of 55 of Pt.", "The gradients are those of the magnetic state, whose order, uneven filling of the orbitals or slight distortion can give a site a gradient or an asymmetry that the structure's symmetry forbids. Where it makes a site's atoms differ, the largest is given. An NQR line leaves out the hyperfine field of that order, which would split it."], "caution": "Some of these results are doubtful; see the notes after them.", "structure": {"cell": {"a": 14.057, "b": 21.078, "c": 3.39}, "sites": [["Sc", "2a", 0, 0, 0], ["Sc", "4g", 0.3081, 0, 0], ["Sc", "4i", 0, 0.1581, 0], ["Sc", "4i", 0, 0.3716, 0], ["Sc", "8p", 0.2419, 0.1721, 0], ["Pd", "8q", 0.152, 0.3986, 0.5], ["In", "2c", 0.5, 0, 0.5], ["In", "8q", 0.1066, 0.2609, 0.5], ["In", "8q", 0.1439, 0.0727, 0.5]], "relaxed_in": "r²SCAN", "starting_structure": "a calculated one from the Alexandria database"}, "values": {"sites": {"Sc1": {"Vzz_1e21_V_per_m2": -1.37, "asymmetry": 0.06, "isotope": "45Sc", "quadrupole_coupling_size_MHz": 7.27, "highest_NQR_line_MHz": 1.56}, "Sc2": {"Vzz_1e21_V_per_m2": 3.31, "asymmetry": 0.43, "isotope": "45Sc", "quadrupole_coupling_size_MHz": 17.6, "highest_NQR_line_MHz": 3.71}, "Sc3": {"Vzz_1e21_V_per_m2": 0.51, "asymmetry": 0.84, "isotope": "45Sc", "quadrupole_coupling_size_MHz": 2.69, "highest_NQR_line_MHz": 0.533}, "Sc4": {"Vzz_1e21_V_per_m2": 3.43, "asymmetry": 0.39, "isotope": "45Sc", "quadrupole_coupling_size_MHz": 18.3, "highest_NQR_line_MHz": 3.86}, "Sc5": {"Vzz_1e21_V_per_m2": 1.27, "asymmetry": 0.74, "isotope": "45Sc", "quadrupole_coupling_size_MHz": 6.78, "highest_NQR_line_MHz": 1.37}, "Pd": {"Vzz_1e21_V_per_m2": 9.0, "asymmetry": 0.63, "isotope": "105Pd", "quadrupole_coupling_size_MHz": 144, "highest_NQR_line_MHz": 40.4}, "In1": {"Vzz_1e21_V_per_m2": 9.17, "asymmetry": 0.02, "Vzz_axis": "along c", "isotope": "115In", "quadrupole_coupling_size_MHz": 171, "highest_NQR_line_MHz": 28.5}, "In2": {"Vzz_1e21_V_per_m2": 6.83, "asymmetry": 0.99, "isotope": "115In", "quadrupole_coupling_size_MHz": 128, "highest_NQR_line_MHz": 19.5}, "In3": {"Vzz_1e21_V_per_m2": -8.74, "asymmetry": 0.45, "Vzz_axis": "towards a neighbouring Pd", "isotope": "115In", "quadrupole_coupling_size_MHz": 163, "highest_NQR_line_MHz": 26.7}}}, "ground_state": {"method": "r²SCAN", "program": "our DFT code", "energy_above_hull_meV_per_atom": 2, "magnetic_order": "ferromagnetic", "kind_of_order_is_decided_in_this_method": false}, "notes_on_the_results": {"notes": ["By Löwdin's projections, In1's p orbital along the axis of Vzz holds 0.75 electrons, and the two across it 0.97 each on average; In2's p orbital along the axis of Vzz holds 0.78 electrons, and the two across it 0.91 each on average; In3's p orbital along the axis of Vzz holds 0.97 electrons, and the two across it 0.82 each on average. These counts move charge from anions to cations, so they compare only between sites with like neighbours, and to about 0.03 electron. In our tests such counts followed large changes of a gradient, but not always those of about 10%.", "At Sc1, Sc2, Sc3, Sc4, Sc5 and Pd, a coarser mesh of k-points may change the gradient by up to a quarter, or by 0.04 × 10²¹ V/m² where it is small.", "Where the asymmetry is near 1, Vzz's sign and axis say little.", "The remaining notes are on the crystal's structure and ground state.", "The magnetic order is undecided, since the lowest states are too close to rank with confidence. DFT often gives a metal weak moments that the real one lacks, so this one's may not be real."]}, "run_times": {"this_property": ["Our DFT code, r²SCAN single point with electric field gradients, 2 runs (24 atoms, spin-polarised): 2.0 min (192 k-points) and 6.3 min (360 k-points) on 16 vCPUs (Intel Xeon).", "Our DFT code, r²SCAN single point (24 atoms, 192 k-points, spin-polarised): 2.6 min on 16 vCPUs (Intel Xeon).", "Together these used 2.9 vCPU-hours."]}}